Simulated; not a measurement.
{"formula": "Pt5ZnGe", "space_group": "P4/mmm", "property": "electric field gradients and quadrupole couplings", "method": {"name": "r²SCAN", "program": "dft", "known_error": "These runs use's own PAW data, which differ from the ground state's."}, "notes": ["The gradients are for atoms at rest. Vzz is the tensor's principal value of largest size. A coupling is the size of eQVzz/h, for the isotope's tabulated quadrupole moment Q (Stone, IAEA, INDC(NDS)-0833, 2021). A site's number counts its element's sites in the structure's order.", "Spin–orbit coupling is left out, which can move the gradients at and beside Pt. In our tests it moved some heavy elements' by next to nothing, and Bi's in Bi₂Se₃ by over half."], "caution": "Some of these results are doubtful; see the notes after them.", "values": {"sites": {"Pt1": {"Vzz_1e21_V_per_m2": -8.33, "asymmetry": 0.0, "Vzz_axis": "along c"}, "Pt2": {"Vzz_1e21_V_per_m2": -6.63, "asymmetry": 0.52, "Vzz_axis": "at right angles to c"}, "Zn": {"Vzz_1e21_V_per_m2": -0.2, "asymmetry": 0.0, "isotope": "67Zn", "quadrupole_coupling_size_MHz": 0.581, "highest_NQR_line_MHz": 0.174}, "Ge": {"Vzz_1e21_V_per_m2": 0.17, "asymmetry": 0.0, "isotope": "73Ge", "quadrupole_coupling_size_MHz": 0.808, "highest_NQR_line_MHz": 0.135}}}, "structure": {"cell": {"a": 3.906, "c": 7.167}, "sites": [["Pt", "1a", 0, 0, 0], ["Pt", "4i", 0, 0.5, 0.2765], ["Zn", "1c", 0.5, 0.5, 0], ["Ge", "1b", 0, 0, 0.5]], "relaxed_in": "r²SCAN", "starting_structure": "a calculated one from the Open Quantum Materials Database"}, "ground_state": {"method": "r²SCAN", "program": "dft", "energy_above_hull_meV_per_atom": 16, "magnetic_order": "none"}, "notes_on_the_results": {"notes": ["By Löwdin's projections in the DFT code, Pt1's d orbitals hold 9.14 electrons, and dxy + dx²−y² − (dxz + dyz)/2 − dz² is +0.09, with z along the axis of Vzz; Pt2's d orbitals hold 9.05 electrons, and dxy + dx²−y² − (dxz + dyz)/2 − dz² is +0.15, with z along the axis of Vzz. These counts move charge from anions to cations, so they compare only between sites with like neighbours, and to about 0.03 electron. A positive imbalance makes Vzz more positive, but uneven p orbitals, which aren't counted, often outweigh it.", "The gradient at Pt1 and Pt2 is what is left of large parts that cancel.", "At Zn and Ge, a coarser mesh of k-points may change the gradient by up to a quarter, or by 0.04 × 10²¹ V/m² where it is small.", "We haven't compared a gradient at Pt1 and Pt2 with measurement, so the known error doesn't cover it."]}, "run_times": {"this_property": ["r²SCAN single point with electric field gradients (7 atoms, 3,584 k-points): 1.8 min on 4 vCPUs (Intel Xeon).", "r²SCAN single point with electric field gradients on a coarser k-mesh as a check (7 atoms, 1,690 k-points): 69 s on 4 vCPUs (Intel Xeon).", "r²SCAN single point (7 atoms, 810 k-points): 17 s on 4 vCPUs (AMD EPYC).", "Together these used 13 vCPU-minutes."]}}